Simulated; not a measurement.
{"material": "amorphous Ta₆₄Zr₂₆Al₁₀ oxide", "family": "optical oxide films and glasses", "design": {"base": "Ta", "second": "Al", "second_percent": 10, "third": "Zr", "third_percent": 26, "fourth": null, "fourth_percent": 0}, "nominal_atomic_percent": {"Al": 3.06, "O": 69.42, "Ta": 19.57, "Zr": 7.95}, "method": "The learned potential PET-MAD-S 1.6 cooled 6 melts of about 99 atoms (starting temperature 4200 to 4500 K) at 93 to 99 K/ps, with its pressure corrected to DFT's, to 45% of their starting temperature, and then to 300 K in a few ps. r²SCAN+rVV10 then relaxed each glass's atoms and volume at 0 K. Springs kept the hot anions from pairing. So fast a quench leaves more disorder than a real glass has, and the composition may really crystallise or unmix. VASP then calculated the cells in r²SCAN+rVV10 at one k-point, without spin. A learned potential proposes how the ions follow a strain or a field, and directions in which it slides are pinned. That can leave one cell's modulus a fifth too high. The moduli are Voigt's averages, an upper bound. Neighbours are counted within 1.32 times the cation's usual distance to its three nearest anions, and their means are over the cations. The mean bond length averages each kind of bond's median. The formation energy is from the elements' crystals and molecules, with no correction. The electrons' responses are plain r²SCAN's. The spectrum is of independent electrons on a finer mesh, with the empty bands raised by HSE06's shift. Tauc's line is fitted where α is 30,000 to 200,000 per cm, and no gap is given where it ends well below the cells' lowest transitions. The index is at 633 nm, from ε∞ in a finite field, with that spectrum's dispersion.", "check_against_measurements": {"summary": "Against measurements on dense films and bulk glasses of oxides and oxynitrides, this method's mean error, and its root-mean-square error in a change, were: density 1% low and 5% (45 cases); Young's modulus 18% low and 21% (29 cases); index 1% high and 3% (34 cases); dielectric constant κ 3% low and 37% (76 cases); Tauc gap 13% low and 23% (31 cases, and 1 with no value). Over amorphous materials of all sorts, they were 1% high and 2% for 50 bond lengths, and 1% high and 13% for 53 coordination numbers. No formation energy or thermal conductivity was compared.", "properties": {"density": {"bar": "met", "least_change_taken_as_resolved": "12%"}, "Young's modulus": {"bar": "missed, with an error in a change of 21% (23% among films), against a bar of 11% and 64% for predicting no change", "least_change_taken_as_resolved": "26%"}, "refractive index": {"bar": "missed, with an error in a change of 4.1% among films, against a bar of 3.5% and 19% for predicting no change", "least_change_taken_as_resolved": "7%"}, "dielectric constant κ": {"bar": "missed, with an error in a change of 37% (45% among films), against a bar of 15% and 90% for predicting no change", "least_change_taken_as_resolved": "57%"}, "Tauc gap": {"bar": "missed, with an error in a change of 23%, against a bar of 9% and 39% for predicting no change", "least_change_taken_as_resolved": "26%"}, "mean bond length": {"bar": "missed, with an error in a change of 2.7% among films, against a bar of 2% and 22% for predicting no change", "least_change_taken_as_resolved": "4%"}, "mean coordination number": {"bar": "missed, with an error in a change of 13% (15% among films), against a bar of 10% and 69% for predicting no change", "least_change_taken_as_resolved": "17%"}}}, "density_g_per_cm3": {"mean": 6.914, "standard_error": 0.043, "cells": 6}, "youngs_modulus_gpa": {"mean": 105.237, "standard_error": 5.084, "cells": 6}, "refractive_index": {"mean": 2.099, "standard_error": 0.008, "cells": 4}, "static_dielectric_constant": {"mean": 18.335, "standard_error": 0.751, "cells": 4}, "tauc_gap_ev": {"mean": 4.749, "standard_error": 0.035, "cells": 4}, "mean_coordination": {"mean": 5.762, "standard_error": 0.058, "cells": 6}, "mean_bond_length_angstrom": {"mean": 2.003, "standard_error": 0.005, "cells": 6}, "formation_energy_ev_per_atom": {"mean": -3.184, "standard_error": 0.005, "cells": 6}, "neighbours": {"Al": {"O": {"number": 4.556, "median_distance_angstrom": 1.799}}, "O": {"Al": {"number": 0.2, "median_distance_angstrom": 1.799}, "Ta": {"number": 1.608, "median_distance_angstrom": 1.971}, "Zr": {"number": 0.73, "median_distance_angstrom": 2.127}}, "Ta": {"O": {"number": 5.698, "median_distance_angstrom": 1.971}}, "Zr": {"O": {"number": 6.383, "median_distance_angstrom": 2.127}}}, "spectrum": {"note": "Near and below the gap it includes the defect states that so fast a quench leaves.", "photon_energy_ev": [3.7, 4.2, 4.7, 5.2, 5.7, 6.2, 6.7, 7.2, 7.7], "epsilon_2": [0.0, 0.0, 0.028, 0.477, 1.926, 3.849, 5.182, 5.449, 5.246]}, "notes_on_the_results": {"remarks": ["HSE06's highest filled and lowest empty levels at Γ, which may be a defect's, lie 4.62, 4.77, 4.60, 4.72 eV apart in the cells. It puts the six levels on each side of the gap 1.07 eV further apart, on average, than r²SCAN does.", "Tauc's line is fitted to the cells' mean r²SCAN spectrum of independent electrons, raised by that much, where α is 30,000 to 200,000 cm⁻¹. α first reaches 10,000 cm⁻¹ at 4.95 eV and 100,000 cm⁻¹ at 5.45 eV.", "The cells' own indices are 2.107, 2.108, 2.104, 2.076, and those cells' mean density is 6.892 g/cm³."]}, "run_times": ["melt and quench on the learned potential PET-MAD-S 1.6 (with VASP's single points, to correct its pressure), 6 runs (98 to 102 atoms): 7,141 to 7,590 s each on 4 vCPUs (AMD EPYC).", "r²SCAN+rVV10 relaxation in VASP, 6 runs (98 to 102 atoms): 334 to 824 s each on 16 vCPUs (AMD EPYC, Intel Xeon).", "r²SCAN response to a field in VASP, 4 runs (98 atoms): 1,769 to 2,023 s each on 16 vCPUs (AMD EPYC).", "r²SCAN+rVV10 force constants in VASP, 4 runs (98 atoms): 444 to 860 s each on 16 vCPUs (AMD EPYC, Intel Xeon).", "r²SCAN+rVV10 elastic constants in VASP, 6 runs (98 to 102 atoms): 707 to 1,344 s each on 16 vCPUs (AMD EPYC, Intel Xeon).", "HSE06 levels in VASP, 4 runs (98 atoms): 200 to 258 s each on 16 vCPUs (AMD EPYC, Intel Xeon).", "r²SCAN optical spectrum in VASP, 4 runs (98 atoms): 554 to 793 s each on 16 vCPUs (AMD EPYC)."]}